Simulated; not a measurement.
{"formula": "Cs3Fe2F9", "space_group": "P6_3/mmc", "property": "magnetic ground state among collinear orders", "method": {"name": "r²SCAN+U (U = 2.5 eV on Fe)", "program": "dft", "known_error": "On oxides and halides with a U in our tests, it told rightly whether a magnet has a net moment or is an antiferromagnet in 158 of 184, missed measured ordered moments by 0.3 μB on average, and gave an order to 10 of 11 that really have none. Its competing phases and elements may have used any of our builds. Put on one zero, their energies agreed within 0.13 meV per atom in nine of ten, but about one magnetic run in fifty ended in another state."}, "notes": ["The moments are spins alone, and a site's is that within a sphere whose radius is about 0.4 of its atom's shortest bond.", "A label such as F1 counts that element's sites, in the structure's order.", "The crystal's relaxation began in space group P-62c with 28 atoms in the primitive cell, and ended within 0.03 Å of the higher symmetry of space group P6_3/mmc.", "In our tests on five chlorides and bromides, the gap in r²SCAN with a U was up to 1.5 eV too narrow. We have tested no fluoride, whose gap may be several eV too narrow."], "caution": "Some of these results are doubtful; see the notes after them.", "structure": {"cell": {"a": 6.34, "c": 14.755}, "sites": [["Cs", "2c", "1/3", "2/3", 0.25], ["Cs", "4f", "1/3", "2/3", 0.5687], ["Fe", "4e", 0, 0, 0.1513], ["F", "6h", 0.867, 0.734, 0.25], ["F", "12k", 0.151, 0.302, 0.093]], "relaxed_in": "r²SCAN+U (U = 2.5 eV on Fe)", "starting_structure": "a calculated one from the Materials Project"}, "values": {"magnetic_order": "antiferromagnetic", "kind_of_order_is_decided_in_this_method": false, "net_moment_μB_per_formula_unit": 0.0, "site_moments_μB": {"Fe": [3.99, -3.99], "F1": [0.12, -0.12], "F2": [0.13, -0.13]}, "list_of_orders": [{"order": "spins opposed in none of the Fe–Fe pairs at 2.91 Å, all at 4.46 Å and 2/3 at 6.34 Å", "energy_meV_per_magnetic_atom": -0.2}, {"order": "the ground state's order (spins opposed in none of the Fe–Fe pairs at 2.91 Å, all at 4.46 Å and none at 6.34 Å)", "energy_meV_per_magnetic_atom": -0.1}, {"order": "spins opposed in none of the Fe–Fe pairs at 2.91 Å, none at 4.46 Å and 2/3 at 6.34 Å", "energy_meV_per_magnetic_atom": -0.1}, {"order": "parallel spins", "energy_meV_per_magnetic_atom": 0}, {"order": "spins opposed in all of the Fe–Fe pairs at 2.91 Å, all at 4.46 Å and 2/3 at 6.34 Å", "energy_meV_per_magnetic_atom": 2.3}]}, "ground_state": {"method": "r²SCAN+U", "program": "dft", "energy_above_hull_meV_per_atom": 0}, "notes_on_the_results": {"notes": ["By their coarse meshes of k-points, the list's energies can be several meV off.", "The magnetic order is undecided, since the lowest states are too close to rank with confidence. One of them has a net moment of 10.0 μB per formula unit, and the values are for another. Spins are parallel out to 2.91 Å, and opposed in all of the Fe–Fe pairs at 4.46 Å and in none at 6.34 Å. The spins form (001) layers 2.9 to 4.5 Å apart, two up and two down.", "This is the lowest state found from 11 collinear starts. The list's distances and energies, per Fe, are from rougher runs with fewer k-points, on the structure relaxed from parallel spins. With the two compared states relaxed and with the full k-points, this state lies 0.1 meV per Fe below parallel spins. In the rougher runs, an opposed order at +2.3 meV per Fe has a gap in r²SCAN+U that is 0.15 eV wider than parallel spins'. The list leaves out further states, from +1.2 up."]}}